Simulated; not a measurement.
{"material": "amorphous Si₃₈Se₆₂", "nominal_atomic_percent": {"Se": 62.0, "Si": 38.0}, "how_its_cells_were_made": "A learned potential (a NEP) cooled 6 melts of about 100 atoms (starting temperature 1200 K) at 0.7 K/ps, under 0.3 GPa, and another, PET-MAD, annealed them. VASP, in r²SCAN+rVV10 without spin, then relaxed each glass's atoms and volume at 0 K. The melts were cooled under a load, which was chosen to bring six trial glasses near their measured densities. So fast a quench leaves more disorder than a real glass has, and the composition may really crystallise or unmix.", "cell": "Number 1 of 6. One cell's values scatter about the glass's.", "atoms_in_the_cell": {"Se": 62, "Si": 38}, "structure": {"method": "A learned potential's quench, last relaxed in r²SCAN+rVV10 by our DFT code.", "cubic_cell_side_angstrom": 14.544, "positions_angstrom": {"Se": [[9.87, 6.89, 2.67], [1.86, 10.34, 12.28], [9.28, 11.17, 9.07], [9.5, 0.01, 13.44], [7.96, 2.61, 10.12], [3.95, 1.59, 9.62], [2.1, 7.66, 3.32], [5.18, 7.96, 10.3], [11.49, 10.62, 1.72], [14.03, 8.47, 10.07], [10.15, 3.26, 4.66], [6.64, 9.96, 6.33], [7.71, 11.47, 12.21], [4.12, 11.98, 0.02], [9.76, 0.53, 7.25], [0.22, 2.09, 3.76], [1.19, 13.85, 10.72], [1.04, 10.17, 1.4], [4.22, 13.05, 7.27], [13.49, 5.19, 2.72], [5.93, 0.3, 12.92], [9.57, 4.94, 12.49], [0.68, 13.47, 14.36], [3.44, 6.94, 13.54], [11.62, 11.67, 6.34], [8.73, 9.92, 3.89], [2.18, 5.75, 10.45], [10.34, 5.27, 9.09], [11.02, 8.38, 7.73], [3.09, 14.03, 4.05], [9.56, 3.06, 1.08], [12.98, 11.9, 11.6], [13.64, 2.17, 0.25], [12.48, 3.26, 7.43], [7.1, 14.23, 4.2], [5.53, 4.55, 11.99], [0.29, 11.54, 8.28], [4.35, 10.63, 3.73], [8.89, 9.05, 14.52], [0.79, 11.02, 4.87], [2.39, 4.13, 1.57], [10.73, 0.02, 2.5], [4.72, 2.03, 5.71], [8.53, 6.58, 6.07], [0.06, 7.81, 6.58], [1.25, 0.73, 7.07], [5.67, 4.76, 8.23], [5.29, 1.25, 1.69], [4.38, 12.41, 10.9], [8.86, 8.24, 10.99], [13.15, 8.8, 13.71], [11.57, 2.12, 11.1], [14.45, 5.23, 13.43], [6.1, 7.31, 3.44], [7.05, 13.97, 9.37], [2.45, 2.27, 13.08], [3.08, 9.64, 7.78], [1.89, 4.74, 5.34], [12.93, 14.17, 8.89], [0.34, 2.75, 9.99], [12.61, 0.3, 5.23], [7.41, 12.32, 1.25]], "Si": [[3.29, 0.3, 6.16], [12.87, 1.91, 9.21], [6.54, 13.2, 11.45], [4.77, 14.06, 9.2], [5.44, 7.03, 8.21], [2.19, 9.95, 3.42], [9.81, 9.13, 2.05], [4.15, 6.28, 11.47], [1.92, 7.01, 5.51], [5.06, 0.66, 3.89], [10.49, 10.73, 14.15], [13.16, 2.93, 2.37], [0.95, 3.45, 14.41], [7.38, 8.08, 7.39], [9.96, 3.63, 10.65], [8.79, 6.03, 10.62], [3.84, 7.84, 6.6], [8.85, 12.42, 14.0], [1.71, 1.05, 9.31], [11.36, 10.55, 8.34], [1.9, 0.05, 12.8], [11.22, 1.88, 6.11], [1.02, 9.89, 6.87], [4.02, 13.59, 12.98], [11.67, 13.81, 7.01], [1.89, 11.47, 14.27], [9.08, 8.91, 8.82], [0.92, 4.21, 3.33], [9.18, 0.81, 1.01], [7.2, 14.5, 1.93], [11.67, 9.98, 12.2], [0.25, 8.65, 12.21], [1.44, 6.62, 12.46], [8.28, 7.69, 4.09], [10.94, 2.28, 2.75], [6.91, 4.66, 10.18], [5.17, 8.82, 4.91], [13.25, 10.62, 9.75]]}}, "density": {"method": "The volume that VASP's r²SCAN+rVV10 gave after the learned potential's quench.", "known_error": "It was about 4% under the measured density in 32 chalcogenide glasses and films.", "g_per_cm3": 3.22}, "thermal_conductivity": {"method": "Calculated by the harmonic theory of Allen and Feldman, in r²SCAN+rVV10 without spin, by our plane-wave PAW DFT code. That relaxed the cell's atoms again at its volume, to 0.003 eV/Å, and found its force constants by perturbation theory, at 300 eV and Γ. They were interpolated to 4×4×4 wavevectors, with the long-ranged forces of the Born charges. A mode's diffusivity sums its couplings to the others by the heat flux, and we gave that sum's delta function a Gaussian's standard deviation of 0.54 meV, which is four spacings of the lower half of the modes. The modes have Bose–Einstein statistics, and the structure is frozen at every temperature. Anharmonicity, the long free paths of sound waves, any electrons' heat and a film's interfaces are left out.", "known_error": "It usually reads low, and it failed its check on changes. For about 35 chalcogenide glasses and films at room temperature, it gave a median of about 0.75 of the measured value, and 0.6 to 1.15 for eight in ten. Most bulk selenides read about 0.7, as did Ge₂Sb₂Te₅, the best-measured film, while one laboratory's films and two Te-rich glasses mostly read high. It followed the changes among bulk Ge–Ga–Se glasses, but among like tellurides it did worse than assuming none. Other temperatures are unchecked, and many such glasses soften or crystallise below 600 K.", "at_300_k_w_per_m_k": 0.184, "along_x_y_and_z_at_300_k_w_per_m_k": [0.202, 0.145, 0.204], "by_temperature_w_per_m_k": {"100 K": 0.143, "150 K": 0.161, "200 K": 0.172, "250 K": 0.179, "300 K": 0.184, "400 K": 0.189, "500 K": 0.192, "600 K": 0.193}}, "dielectric_response": {"method": "Perturbation theory in r²SCAN+rVV10 by our DFT code, on one shifted k-point, with the ions' part from the harmonic modes at Γ. One soft mode can dominate that part in a cell.", "known_error": "These weren't checked against measurements, and defect levels in a quenched cell's gap can inflate them. In 99 chalcogenide cells the electronic constant was a median 6% above that of a method in VASP, and the static one 9%.", "electronic_dielectric_constant": 4.93, "static_dielectric_constant": 6.43, "mean_born_charges_e": {"Se": -1.18, "Si": 1.93}}, "run_times": ["r²SCAN+rVV10 relaxation, perturbation theory with a field and Allen–Feldman sums in our DFT code (100 atoms): 884 s on 16 vCPUs (AMD EPYC)."]}